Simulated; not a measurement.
{"formula": "Na3Y2MnO6", "space_group": "C2/m", "property": "band gap", "method": {"name": "HSE06, without phonons or spin–orbit coupling", "program": "dft", "known_error": "In our tests on 44 magnetic insulators of 3d metals, HSE06 missed the measured gap, mostly an edge of absorption, by 0.7 eV on average, and was usually too wide."}, "notes": ["The least direct gap is taken within one spin.", "HSE06's band edges were sought on its k-mesh, at points where the ground state's bands lie at or near their edges, and where its own levels pointed to a narrower gap. So a place that symmetry doesn't fix is usually taken from those bands, and is only rough.", "Coordinates of k are in the reciprocal axes of the conventional cell.", "The remaining notes are on the crystal's structure and ground state.", "r²SCAN+U can choose the wrong magnetic order, or give one to a crystal that really has none."], "caution": "The crystal's structure or ground state is in some doubt; see the notes after the results.", "values": {"band_gap_eV": 2.48, "gap_type": "indirect", "valence_top_at": "zone-boundary point k = (0, 1, 0)", "conduction_bottom_at": "near k = (0.55, 0, −0.42)", "least_direct_gap_eV": 2.55, "least_direct_gap_at": "near k = (0.47, 0, −0.49)", "sizes_of_the_largest_moments_within_atomic_spheres_μB": {"Mn": 3.4}}, "structure": {"cell": {"a": 5.641, "b": 9.919, "c": 5.753, "beta": 108.4}, "sites": [["Na", "2a", 0, 0, 0], ["Na", "4g", 0, 0.3399, 0], ["Y", "4h", 0, 0.1695, 0.5], ["Mn", "2d", 0, 0.5, 0.5], ["O", "4i", 0.2702, 0, 0.6928], ["O", "8j", 0.2333, 0.3389, 0.7186]], "relaxed_in": "r²SCAN+U (U = 1.7 eV on Mn)", "starting_structure": "a calculated one from the Alexandria database"}, "ground_state": {"method": "r²SCAN+U", "program": "dft", "energy_above_hull_meV_per_atom": 71, "band_gap_eV": 1.14, "magnetic_order": "ferromagnetic", "kind_of_order_is_decided_in_this_method": false}, "notes_on_the_results": {"notes": ["Both edges belong to the majority spin.", "The remaining notes are on the crystal's structure and ground state.", "The magnetic order is undecided, since the lowest states are too close to rank with confidence.", "The gap depends on the order: in r²SCAN+U and on the same k-points, another state, with opposed spins and no net moment, has a gap that is 0.17 eV wider."]}, "run_times": {"this_property": ["HSE06 single point with band energies (12 atoms, 60 k-points, bands at 7 k-points, spin-polarised): 47 s on 16 vCPUs (Intel Xeon)."]}}